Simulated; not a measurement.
{"formula": "Sr2ZrVO6", "space_group": "P-1", "property": "relaxed structure and formation energy", "method": {"name": "r²SCAN+U (U = 1 eV on V)", "program": "dft", "known_error": "On oxides and halides with a U in our tests, it missed measured formation enthalpies by 0.03 eV per atom and volumes by 1% on average. Its competing phases and elements may have used any of our builds. Put on one zero, their energies agreed within 0.13 meV per atom in nine of ten, but about one magnetic run in fifty ended in another state."}, "notes": ["The hull is built from a list of measured and predicted phases of these elements, in the same method. Most of those were relaxed by a learned potential and then loosely by DFT, which in a few left the potential's cell as it was.", "The energies of the metals with a U, and of O₂, F₂ and Cl₂, each have a shift that is fitted to measured formation enthalpies.", "A label such as Sr1 counts that element's sites, in the structure's order.", "The relaxed crystal is itself among the listed phases, one from the Materials Project.", "Its gap is called direct or indirect in the zone of the magnetic cell, which is twice as large as the crystal's primitive cell and folds its bands.", "In our tests on six oxides and oxyhalides of Ti or V with one d electron, the gap in r²SCAN with a U was 0.1 to 0.7 eV too narrow in three, but about 0.8 too wide in the three whose measured gaps are only 0.1 to 0.2 eV.", "r²SCAN+U can choose the wrong magnetic order, or give one to a crystal that really has none.", "A U can give moments to a compound with one d electron that really has none, as it does the metal SrVO₃, and VO₂, whose ions really pair."], "caution": "Some of these results are doubtful; see the notes after them.", "structure": {"cell": {"a": 5.601, "b": 5.662, "c": 18.626, "alpha": 97.78, "beta": 89.97, "gamma": 119.53}, "sites": [["Sr", "2i", 0.0533, 0.1227, 0.1863], ["Sr", "2i", 0.1903, 0.3766, 0.5619], ["Sr", "2i", 0.3185, 0.6278, 0.9376], ["Sr", "2i", 0.4247, 0.8718, 0.3126], ["Zr", "1a", 0, 0, 0], ["Zr", "1f", 0.5, 0, 0.5], ["Zr", "2i", 0.2574, 0.5037, 0.7491], ["V", "2i", 0.1192, 0.2479, 0.3748], ["V", "2i", 0.3703, 0.7495, 0.1253], ["O", "2i", 0.081, 0.6034, 0.1941], ["O", "2i", 0.0715, 0.1231, 0.6837], ["O", "2i", 0.1271, 0.6598, 0.6765], ["O", "2i", 0.1415, 0.8829, 0.5554], ["O", "2i", 0.1406, 0.8329, 0.0723], ["O", "2i", 0.2033, 0.3804, 0.0656], ["O", "2i", 0.3042, 0.6187, 0.4344], ["O", "2i", 0.3476, 0.1023, 0.9436], ["O", "2i", 0.3554, 0.153, 0.4267], ["O", "2i", 0.3716, 0.3816, 0.3054], ["O", "2i", 0.4112, 0.3361, 0.8217], ["O", "2i", 0.4702, 0.8812, 0.8157]], "relaxed_in": "r²SCAN+U (U = 1 eV on V)", "before_relaxation": {"source": "a calculated one from the Materials Project", "space_group": "P-1", "cell": {"a": 5.689, "b": 5.713, "c": 18.925, "alpha": 98.29, "beta": 90.13, "gamma": 119.46}, "sites": [["Sr", "2i", 0.0481, 0.1198, 0.186], ["Sr", "2i", 0.1919, 0.3791, 0.5628], ["Sr", "2i", 0.3209, 0.6303, 0.9382], ["Sr", "2i", 0.4169, 0.8666, 0.3129], ["Zr", "1a", 0, 0, 0], ["Zr", "1f", 0.5, 0, 0.5], ["Zr", "2i", 0.2657, 0.5061, 0.7494], ["V", "2i", 0.1161, 0.2448, 0.375], ["V", "2i", 0.3668, 0.7479, 0.1255], ["O", "2i", 0.0703, 0.6292, 0.1927], ["O", "2i", 0.0819, 0.1412, 0.6754], ["O", "2i", 0.1332, 0.6793, 0.6826], ["O", "2i", 0.1357, 0.8565, 0.5528], ["O", "2i", 0.1459, 0.8052, 0.0609], ["O", "2i", 0.2058, 0.3611, 0.0747], ["O", "2i", 0.3133, 0.6319, 0.4272], ["O", "2i", 0.3423, 0.13, 0.9418], ["O", "2i", 0.3573, 0.1669, 0.431], ["O", "2i", 0.3614, 0.3539, 0.3031], ["O", "2i", 0.4199, 0.31, 0.8111], ["O", "2i", 0.4755, 0.8645, 0.8246]]}}, "values": {"formation_energy_eV_per_atom": -3.296, "energy_above_hull_meV_per_atom": 20, "band_gap_eV": 1.02, "gap_is_direct": true, "least_direct_gap_eV": 1.02, "density_g_per_cm3": 5.41, "volume_Å3_per_atom": 12.69, "magnetic_order": "antiferromagnetic", "kind_of_order_is_decided_in_this_method": true, "net_moment_μB_per_formula_unit": 0.0, "dimensions_of_bonding": 3, "is_polar": false, "nearest_neighbours_Å": {"V–O": 1.85, "Zr–O": 2.03, "Sr–O": 2.58}, "neighbours": {"Sr1, Sr2, Sr3 and Sr4": "12 O at 2.58 to 3.13 Å [SrO₁₂ cuboctahedron]", "Zr1, Zr2 and Zr3": "6 O at 2.03 to 2.15 Å [ZrO₆ octahedron, angles 87 to 93°]", "V1 and V2": "6 O at 1.85 to 1.99 Å [VO₆ octahedron]", "O1, O3, O4, O8, O9 and O10": "1 V at 1.86 to 1.98 Å, 1 Zr at 2.03 to 2.15 Å (V–O–Zr 159 to 166°) and 4 Sr (2 at 2.58 to 2.66 and 2 at 2.98 to 3.13 Å)", "O2, O5, O6, O7, O11 and O12": "1 V at 1.85 to 1.99 Å, 1 Zr at 2.07 to 2.15 Å (V–O–Zr 162 to 178°) and 4 Sr at 2.59 to 3.09 Å"}, "shortest_distances_of_other_pairs_Å": {"Sr–V": 3.42, "Sr–Zr": 3.43, "Sr–Sr": 3.92, "Zr–V": 3.94}, "lowest_mixture_of_other_formulas": [{"formula": "SrZrO3", "space_group": "Pnma", "share_of_atoms": 0.5, "formation_energy_eV_per_atom": -3.681, "structure_is_from": "the Materials Project"}, {"formula": "SrVO3", "space_group": "Cmmm", "share_of_atoms": 0.5, "formation_energy_eV_per_atom": -2.951, "structure_is_by_analogy": true}], "energy_above_that_mixture_meV_per_atom": 20}, "notes_on_the_results": {"notes": ["DFT reaches this structure both by itself and after a learned potential has taken the relaxation's first steps. No distortion of lower symmetry was looked for, except any that an order of spins or orbitals brings, so the crystal may be unstable against one.", "Through its 12 O, each Sr shares faces with 6 Sr, 4 Zr and 4 V, and corners with 12 Sr. Through its 6 O, each Zr shares faces with 8 Sr, and corners with 6 V. Through its 6 O, each V shares faces with 8 Sr, and corners with 6 Zr.", "The formation energy is relative to fcc Sr (ferromagnetic in r²SCAN, unlike the real metal; the moments lower that metal by about 8 meV per Sr atom), ω-Zr (not its usual form), V's fitted energy and O₂'s fitted energy.", "Another structure of this formula, one from the Materials Project in space group P2_1/m, lies 1 meV per atom below the crystal, which counts as a tie, and has nearly the same volume.", "Occupations of the d shells' natural orbitals, out of 1 for each spin, with U = 1 eV on V: V1, majority 0.98, 0.36, 0.29, 0.22 × 2 and minority 0.32, 0.29, 0.18 × 2, 0.13; V2, majority 0.98, 0.36, 0.29, 0.22 × 2 and minority 0.32, 0.29, 0.18 × 2, 0.13.", "The electrons with a U may settle in several states, and this is the lowest that a search found in this cell."]}, "run_times": {"relaxation_and_ground_state": ["The learned potential PET-OMat, first guess at the structure, which DFT may not use (40 atoms): 15 s on 4 vCPUs (AMD EPYC).", "r²SCAN+U single point, 8 runs (spin-polarised): from 71 s (40 atoms, 24 k-points) to 4.0 min (40 atoms, 50 k-points, light settings) on 4 vCPUs, summing to 16 min.", "r²SCAN+U single point, 36 runs: from 13 s (40 atoms, 40 k-points, light settings) to 2.2 min (40 atoms, 128 k-points, spin-polarised) on 16 vCPUs (AMD EPYC), summing to 37 min.", "r²SCAN+U single point, 5 runs (spin-polarised): from 5 s (80 atoms, 20 k-points, light settings) to 7 s (40 atoms, 128 k-points) on one H100 GPU, summing to 30 s.", "r²SCAN+U search for the lowest filling of the orbitals, 3 runs (spin-polarised, light settings): from 1.9 min (80 atoms, 4 k-points) to 24 min (40 atoms, 9 k-points) on 4 vCPUs, summing to 38 min.", "r²SCAN+U relaxation, 5 runs (spin-polarised): from 52 s (40 atoms, 16 k-points, 8 steps) to 5.2 min (80 atoms, 42 k-points, 7 steps) on 16 vCPUs (AMD EPYC), summing to 14 min.", "r²SCAN+U single point with band energies, 3 runs (80 atoms, 42 k-points, spin-polarised): from 2.1 min (bands at 15 k-points) to 7.1 min (bands at 62 k-points) on 16 vCPUs, summing to 13 min.", "Together these used 21 vCPU-hours and 30 s of an H100."]}}